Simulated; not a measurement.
{"material": "amorphous SiO₂/largely crystalline HfO₂ with an oxide layer of 75% Ga and 25% Ge", "family": "dipole layers between amorphous silica and largely crystalline hafnia", "design": {"dopant": "Ge", "codopant": "Ga", "share": 75}, "added_cations_1e14_per_cm2": {"Ga": 5.44, "Ge": 1.81}, "method": "Learned potentials made this structure. NEP89 quenched the two films, and PET-MAD relaxed them, and then, with every mass set to 25 u, melted the middle of the stack at 5000 K, held it at 3200 K for 4.5 ps, cooled it to 1400 K in 9 ps and then to 100 K, and relaxed it. r²SCAN at 500 eV (PAW, Γ point, dipole correction) then relaxed it for up to 12 steps, towards 0.12 eV/Å. Atoms tagged 0 stayed where the potentials put them, and those tagged 2 moved as one body. The undoped stacks' and crystalline oxides' values were calculated beforehand in the DFT code, with the same PAW files. A threshold shift is the vacuum step of a blank, which is the same stack with a layer of HfO₂, less this stack's.", "check_against_measurements": "This method missed its check: for six elements, differences between mean shifts were 0.32 V off, where 0.25 was allowed and predicting no change gives 0.44. That supports a large change's direction, and not its size. The other quantities are unchecked. No measured shift was compared for Ga. No measured shift was compared for Ge.", "limits": "There is no silicon channel, gate metal or fixed charge, and the layer was put at the interface by hand. The potentials have no explicit long-range electrostatics. PET-MAD's energies favour large dipoles more than r²SCAN's do, so it probably exaggerates differences between layers. The slab's free faces can set its gap. The melt's height is fixed by an assumed volume for each oxide, which the added thickness mostly repeats.", "note": "This is one small glass. Its step scatters from glass to glass by 0.6 to 1.2 V, depending on the layer, so only the mean of many is a prediction. A state's shares are as the DFT code divides it among the atoms, and another division would give other shares.", "zero_of_the_shifts": "The blank only adds HfO₂ to HfO₂, which should shift nothing, yet its vacuum step lies 0.26 ± 0.05 V from that of the stack with no layer, for an unknown cause. So the zero of these shifts is unsure by about that much, and those from the blank were mostly more negative than the measured ones.", "threshold_shift_of_all_cells_V": {"mean": 0.175, "standard_error": 0.072, "cells": 128, "mean_from_the_stack_with_no_layer": 0.44}, "r2SCAN": {"vacuum_step_hafnia_less_silica_eV": -1.052, "slab_gap_eV": 4.102, "highest_filled_state_shares": {"O": 0.95, "Si": 0.0, "Hf": 0.05, "Ga": 0.0, "Ge": 0.0}, "lowest_empty_state_shares": {"O": 0.59, "Si": 0.06, "Hf": 0.1, "Ga": 0.14, "Ge": 0.11}, "threshold_shift_V": -1.334, "largest_force_left_eV_per_angstrom": 0.102, "dopants": {"Ga": {"effective_coordination_number": 3.93, "oxygen_bond_angstrom": 1.852, "share_of_its_oxygens_on_Si": 0.45, "share_of_its_oxygens_on_Hf": 0.5}, "Ge": {"effective_coordination_number": 4.31, "oxygen_bond_angstrom": 1.791, "share_of_its_oxygens_on_Si": 0.33, "share_of_its_oxygens_on_Hf": 0.67}}, "Si_O_Si_bridges": 42, "oxygens_on_one_Si": 12, "O_O_bonds": 0}, "structure_from_the_learned_potentials": {"cell_angstrom": [10.5, 10.5, 29.0], "elements": "O Si Si Si O O O Si O O O Si Si O Si O Si Si Si O Si O O Si O O O Si Si O O O O O Si O O Si O O Si O O O O Si O O Si O O O O Si O Si O O O Si Si O O Si O O O O O O O O Hf O O Hf O O O O Hf O O Hf Hf O Hf O O O Hf O Hf O O O O O Hf O Hf O O O Hf O O Hf O O Hf Hf O O Hf O O O O Hf Hf O O O O Hf O Hf O O Hf O O O Hf O O O Hf O Hf O O Hf O O O Ga O O O O O Ga Ga O O Ga Ga Ge O Ga O O Ge", "tags": "111000111110010001101110010110011100010110000011001010110000011100100001212122111212211222111112212121112212111121222211221111222212112222221121111111111111111111111", "positions_angstrom": [[6.094, 9.275, 13.303], [4.294, 3.957, 11.512], [6.353, 7.454, 9.305], [1.159, 3.825, 6.128], [6.919, 7.622, 6.143], [6.469, 1.469, 6.365], [10.114, 4.171, 10.096], [9.087, 3.59, 11.236], [1.603, 1.546, 12.666], [7.824, 0.062, 11.338], [5.487, 8.6, 10.02], [8.874, 3.632, 6.453], [10.361, 4.846, 8.628], [8.77, 5.02, 16.447], [3.841, 4.795, 5.931], [1.033, 4.197, 7.714], [7.846, 0.888, 7.042], [7.384, 1.064, 10.173], [4.778, 10.064, 10.007], [4.77, 3.497, 5.532], [6.795, 5.441, 11.657], [10.332, 0.878, 10.61], [4.373, 8.687, 16.256], [8.081, 8.376, 7.027], [1.217, 0.791, 8.364], [5.943, 6.248, 12.903], [1.856, 8.238, 7.545], [8.648, 3.742, 17.392], [0.644, 10.39, 9.553], [8.982, 2.022, 6.746], [10.392, 9.069, 8.997], [7.177, 3.676, 18.048], [3.634, 5.314, 12.13], [3.903, 7.946, 12.748], [2.26, 1.358, 7.262], [3.602, 4.779, 7.53], [3.718, 9.927, 8.755], [0.632, 2.664, 13.58], [2.317, 4.683, 5.339], [8.022, 2.54, 10.578], [4.556, 9.427, 12.877], [7.567, 8.204, 8.586], [1.594, 2.268, 6.113], [10.159, 4.002, 5.501], [4.715, 6.122, 5.61], [6.066, 3.047, 6.415], [4.14, 2.691, 12.451], [5.744, 0.879, 9.963], [0.318, 7.854, 8.02], [0.245, 6.421, 8.794], [1.633, 9.92, 10.827], [8.157, 9.908, 6.486], [3.83, 10.408, 13.991], [4.162, 3.597, 8.473], [9.973, 3.024, 12.51], [4.194, 6.419, 13.158], [7.372, 3.883, 5.891], [3.384, 2.216, 8.074], [7.768, 0.681, 8.628], [3.17, 9.232, 7.378], [5.41, 7.195, 6.62], [3.768, 3.84, 9.999], [6.883, 6.448, 10.426], [0.768, 0.34, 11.867], [5.585, 6.609, 8.134], [2.811, 0.039, 6.485], [4.176, 10.199, 11.508], [9.612, 7.793, 6.9], [8.996, 4.578, 7.776], [4.389, 8.449, 6.688], [5.712, 3.369, 7.987], [5.88, 4.177, 11.355], [4.15, 0.006, 23.232], [2.251, 7.452, 17.672], [5.622, 0.007, 21.848], [3.114, 0.042, 19.56], [2.858, 8.764, 23.605], [8.142, 7.005, 21.653], [7.3, 10.254, 17.781], [4.266, 1.663, 19.842], [0.428, 1.682, 18.071], [8.146, 3.506, 21.654], [9.884, 7.894, 16.373], [4.15, 3.506, 23.235], [6.734, 5.259, 22.139], [6.342, 1.65, 16.284], [2.618, 3.973, 16.001], [5.617, 7.008, 21.845], [0.051, 1.756, 23.656], [0.051, 8.758, 23.658], [5.858, 1.797, 18.237], [9.757, 1.224, 19.476], [5.69, 5.182, 18.449], [4.564, 0.148, 17.83], [4.805, 7.014, 18.131], [2.897, 0.007, 21.647], [5.298, 8.755, 23.66], [2.08, 3.004, 17.732], [9.402, 3.506, 23.236], [3.593, 6.194, 14.613], [1.484, 5.261, 22.133], [1.777, 8.719, 19.943], [1.943, 0.032, 17.834], [1.708, 5.178, 19.687], [1.487, 1.758, 22.132], [0.366, 7.01, 21.842], [6.978, 8.736, 19.96], [6.737, 1.756, 22.14], [1.726, 1.756, 19.924], [0.195, 1.738, 14.834], [5.74, 8.818, 18.11], [8.34, 7.125, 19.598], [5.622, 3.508, 21.848], [4.725, 3.397, 18.213], [1.486, 8.759, 22.131], [0.371, 0.008, 21.842], [0.049, 5.258, 23.658], [5.296, 5.258, 23.661], [1.184, 5.177, 16.665], [3.167, 3.358, 19.543], [9.4, 7.007, 23.235], [8.148, 0.0, 21.655], [8.636, 10.395, 14.766], [6.986, 5.576, 19.969], [6.921, 1.482, 19.911], [8.288, 10.496, 19.609], [2.895, 3.509, 21.651], [9.405, 0.004, 23.234], [8.108, 5.259, 23.609], [8.111, 1.759, 23.61], [0.453, 8.612, 17.828], [2.855, 5.263, 23.604], [4.342, 8.866, 19.638], [6.886, 7.149, 15.442], [6.736, 8.757, 22.138], [2.89, 7.016, 21.649], [0.37, 3.509, 21.843], [2.858, 1.76, 23.604], [4.147, 7.009, 23.233], [5.299, 1.756, 23.661], [3.19, 7.14, 19.523], [10.133, 0.015, 16.933], [8.108, 8.756, 23.611], [3.26, 10.381, 16.117], [7.307, 7.179, 17.899], [1.669, 3.741, 14.126], [3.217, 1.917, 15.461], [3.676, 6.94, 16.379], [8.261, 4.836, 11.931], [10.128, 6.589, 18.698], [1.514, 9.718, 15.317], [8.496, 7.986, 12.927], [9.061, 2.246, 16.865], [6.964, 7.705, 13.784], [8.48, 9.764, 12.799], [4.197, 5.247, 19.818], [4.037, 5.143, 16.766], [3.347, 1.668, 13.626], [8.41, 6.828, 16.346], [10.434, 10.477, 15.092], [10.385, 10.156, 13.033], [7.92, 0.805, 16.253], [9.517, 8.88, 19.248], [9.987, 3.795, 18.448], [0.59, 5.193, 18.296]]}, "structure_after_r2SCAN": {"cell_angstrom": [10.5, 10.5, 29.0], "elements": "O Si Si Si O O O Si O O O Si Si O Si O Si Si Si O Si O O Si O O O Si Si O O O O O Si O O Si O O Si O O O O Si O O Si O O O O Si O Si O O O Si Si O O Si O O O O O O O O Hf O O Hf O O O O Hf O O Hf Hf O Hf O O O Hf O Hf O O O O O Hf O Hf O O O Hf O O Hf O O Hf Hf O O Hf O O O O Hf Hf O O O O Hf O Hf O O Hf O O O Hf O O O Hf O Hf O O Hf O O O Ga O O O O O Ga Ga O O Ga Ga Ge O Ga O O Ge", "tags": "111000111110010001101110010110011100010110000011001010110000011100100001212122111212211222111112212121112212111121222211221111222212112222221121111111111111111111111", "positions_angstrom": [[5.878, 9.281, 13.251], [4.171, 3.88, 11.535], [6.328, 7.479, 9.303], [1.159, 3.825, 6.128], [6.919, 7.622, 6.143], [6.469, 1.469, 6.365], [10.088, 4.201, 10.106], [8.979, 3.643, 11.182], [1.327, 1.459, 12.698], [7.6, 0.231, 11.326], [5.547, 8.702, 9.997], [8.874, 3.632, 6.453], [10.361, 4.846, 8.628], [8.182, 4.636, 16.166], [3.841, 4.795, 5.931], [1.033, 4.197, 7.714], [7.846, 0.888, 7.042], [7.284, 1.178, 10.097], [4.79, 10.142, 9.953], [4.77, 3.497, 5.532], [6.642, 5.401, 11.654], [10.183, 0.858, 10.529], [3.873, 8.466, 16.152], [8.081, 8.376, 7.027], [1.217, 0.791, 8.364], [5.741, 6.218, 12.846], [1.856, 8.238, 7.545], [8.019, 3.374, 17.13], [0.604, 10.404, 9.54], [8.982, 2.022, 6.746], [10.392, 9.069, 8.997], [6.534, 3.357, 17.781], [3.47, 5.246, 12.051], [3.816, 7.919, 12.306], [2.26, 1.358, 7.262], [3.602, 4.779, 7.53], [3.718, 9.927, 8.755], [0.336, 2.562, 13.585], [2.317, 4.683, 5.339], [7.929, 2.65, 10.433], [4.366, 9.385, 12.717], [7.567, 8.204, 8.586], [1.594, 2.268, 6.113], [10.159, 4.002, 5.501], [4.715, 6.122, 5.61], [6.066, 3.047, 6.415], [3.885, 2.627, 12.458], [5.659, 1.012, 9.818], [0.318, 7.854, 8.02], [0.245, 6.421, 8.794], [1.513, 9.935, 10.872], [8.157, 9.908, 6.486], [3.481, 10.202, 13.842], [4.162, 3.597, 8.473], [9.75, 2.968, 12.467], [3.991, 6.454, 12.969], [7.372, 3.883, 5.891], [3.384, 2.216, 8.074], [7.768, 0.681, 8.628], [3.17, 9.232, 7.378], [5.41, 7.195, 6.62], [3.754, 3.804, 9.989], [6.692, 6.389, 10.405], [0.516, 0.291, 11.841], [5.585, 6.609, 8.134], [2.811, 0.039, 6.485], [4.145, 10.323, 11.423], [9.612, 7.793, 6.9], [8.996, 4.578, 7.776], [4.389, 8.449, 6.688], [5.712, 3.369, 7.987], [5.772, 4.075, 11.487], [3.466, -0.367, 23.038], [1.694, 7.175, 17.467], [4.939, -0.366, 21.653], [2.525, -0.254, 19.397], [2.174, 8.39, 23.41], [7.459, 6.632, 21.459], [6.74, 9.849, 17.544], [3.663, 1.393, 19.672], [-0.194, 1.342, 17.915], [7.462, 3.133, 21.46], [9.382, 7.513, 16.289], [3.466, 3.133, 23.041], [6.05, 4.886, 21.944], [5.654, 1.234, 16.068], [2.206, 3.609, 16.026], [4.934, 6.634, 21.651], [-0.633, 1.383, 23.461], [-0.633, 8.384, 23.463], [5.228, 1.538, 18.021], [9.135, 0.824, 19.294], [5.08, 4.893, 18.214], [3.998, -0.142, 17.74], [4.186, 6.719, 17.965], [2.213, -0.366, 21.452], [4.614, 8.382, 23.466], [1.456, 2.616, 17.639], [8.718, 3.133, 23.041], [3.267, 6.479, 14.354], [0.8, 4.888, 21.939], [1.103, 8.353, 19.728], [1.408, -0.303, 17.66], [1.031, 4.778, 19.572], [0.804, 1.385, 21.938], [-0.318, 6.636, 21.648], [6.334, 8.363, 19.751], [6.054, 1.383, 21.946], [1.091, 1.382, 19.762], [-0.195, 1.628, 14.808], [5.12, 8.516, 17.932], [7.688, 6.737, 19.424], [4.938, 3.134, 21.654], [3.998, 3.097, 17.876], [0.803, 8.386, 21.936], [-0.313, -0.365, 21.647], [-0.635, 4.885, 23.463], [4.612, 4.885, 23.467], [0.728, 4.83, 16.618], [2.537, 3.034, 19.39], [8.716, 6.634, 23.04], [7.464, -0.373, 21.46], [8.212, 10.236, 14.572], [6.303, 5.18, 19.802], [6.282, 1.112, 19.67], [7.653, 10.118, 19.418], [2.211, 3.136, 21.456], [8.721, -0.369, 23.04], [7.425, 4.886, 23.414], [7.427, 1.386, 23.415], [-0.103, 8.334, 17.709], [2.171, 4.89, 23.41], [3.701, 8.543, 19.479], [6.518, 7.18, 15.335], [6.052, 8.384, 21.944], [2.207, 6.643, 21.454], [-0.314, 3.136, 21.648], [2.175, 1.386, 23.409], [3.463, 6.636, 23.039], [4.615, 1.383, 23.466], [2.573, 6.832, 19.338], [9.642, -0.303, 16.745], [7.425, 8.383, 23.417], [2.768, 10.133, 15.966], [6.662, 6.624, 17.728], [1.369, 3.626, 14.153], [2.811, 1.653, 15.364], [3.116, 6.733, 16.168], [8.147, 4.872, 11.885], [9.444, 6.144, 18.57], [1.071, 9.557, 15.078], [8.18, 7.926, 12.67], [8.371, 1.853, 16.652], [6.742, 7.68, 13.688], [8.119, 9.711, 12.662], [3.538, 4.913, 19.554], [3.616, 4.943, 16.363], [3.116, 1.497, 13.545], [7.902, 6.466, 16.243], [10.005, 10.347, 14.935], [10.038, 10.113, 12.924], [7.258, 0.428, 16.029], [8.861, 8.49, 19.052], [9.348, 3.395, 18.199], [-0.045, 4.804, 18.16]]}, "run_times": ["melt and quench of 2 cells with the learned potential PET-MAD, 64 runs (165 atoms): 2,608 to 5,691 s each on 4 vCPUs (AMD EPYC, Intel Xeon).", "r²SCAN relaxation, 128 runs (165 atoms): 103 to 816 s each on 16 vCPUs (AMD EPYC, Intel Xeon).", "HSE06 single point, 4 runs (165 atoms): 396 to 759 s each on 16 vCPUs (AMD EPYC)."]}